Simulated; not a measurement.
{"material": "amorphous SiO₂/largely crystalline HfO₂ with an oxide layer of 75% Ti and 25% Nb", "family": "dipole layers between amorphous silica and largely crystalline hafnia", "design": {"dopant": "Ti", "codopant": "Nb", "share": 25}, "added_cations_1e14_per_cm2": {"Nb": 1.81, "Ti": 5.44}, "method": "Learned potentials made this structure. NEP89 quenched the two films, and PET-MAD relaxed them, and then, with every mass set to 25 u, melted the middle of the stack at 5000 K, held it at 3200 K for 4.5 ps, cooled it to 1400 K in 9 ps and then to 100 K, and relaxed it. r²SCAN at 500 eV (PAW, Γ point, dipole correction) then relaxed it for up to 12 steps, towards 0.12 eV/Å. Atoms tagged 0 stayed where the potentials put them, and those tagged 2 moved as one body. The undoped stacks' and crystalline oxides' values were calculated beforehand in the DFT code, with the same PAW files. A threshold shift is the vacuum step of a blank, which is the same stack with a layer of HfO₂, less this stack's.", "check_against_measurements": "This method missed its check: for six elements, differences between mean shifts were 0.32 V off, where 0.25 was allowed and predicting no change gives 0.44. That supports a large change's direction, and not its size. The other quantities are unchecked. No measured shift was compared for Nb. Measured with Ti alone, in other stacks: about +0.25 V for 1 nm of its oxide (Maeng et al., Applied Physics Letters 96, 082905, 2010).", "limits": "There is no silicon channel, gate metal or fixed charge, and the layer was put at the interface by hand. The potentials have no explicit long-range electrostatics. PET-MAD's energies favour large dipoles more than r²SCAN's do, so it probably exaggerates differences between layers. The slab's free faces can set its gap. The melt's height is fixed by an assumed volume for each oxide, which the added thickness mostly repeats.", "note": "This is one small glass. Its step scatters from glass to glass by 0.6 to 1.2 V, depending on the layer, so only the mean of many is a prediction. A state's shares are as the DFT code divides it among the atoms, and another division would give other shares.", "zero_of_the_shifts": "The blank only adds HfO₂ to HfO₂, which should shift nothing, yet its vacuum step lies 0.26 ± 0.05 V from that of the stack with no layer, for an unknown cause. So the zero of these shifts is unsure by about that much, and those from the blank were mostly more negative than the measured ones. This layer's mean shift is negative from the blank and positive from the stack with no layer, so the calculation doesn't show which way it moves a threshold.", "threshold_shift_of_all_cells_V": {"mean": -0.107, "standard_error": 0.066, "cells": 125, "mean_from_the_stack_with_no_layer": 0.155}, "r2SCAN": {"vacuum_step_hafnia_less_silica_eV": -1.78, "slab_gap_eV": 2.887, "highest_filled_state_shares": {"Si": 0.0, "O": 0.94, "Hf": 0.05, "Ti": 0.01, "Nb": 0.0}, "lowest_empty_state_shares": {"Si": 0.01, "O": 0.21, "Hf": 0.01, "Ti": 0.76, "Nb": 0.02}, "threshold_shift_V": -0.302, "largest_force_left_eV_per_angstrom": 0.106, "dopants": {"Nb": {"effective_coordination_number": 5.62, "oxygen_bond_angstrom": 1.978, "share_of_its_oxygens_on_Si": 0.42, "share_of_its_oxygens_on_Hf": 0.42}, "Ti": {"effective_coordination_number": 4.35, "oxygen_bond_angstrom": 1.88, "share_of_its_oxygens_on_Si": 0.3, "share_of_its_oxygens_on_Hf": 0.57}}, "Si_O_Si_bridges": 40, "oxygens_on_one_Si": 16, "O_O_bonds": 0}, "structure_from_the_learned_potentials": {"cell_angstrom": [10.5, 10.5, 29.0], "elements": "Si Si Si O O Si O Si O O O O O Si O Si O Si O O O Si O O Si O O O O O Si Si Si O Si Si O Si O O O O Si O Si O O O O O Si Si O O O Si Si O O O Si O O Si O O O O O O O O Hf O O O Hf O O O O O O O O O O O Hf Hf O O O O Hf O Hf Hf Hf Hf Hf O O O O Hf O Hf O Hf Hf O O O O Hf O O Hf O Hf Hf Hf O O Hf Hf O Hf Hf O O O O Hf O O O O O O O O O O O O O O O O O O Ti Ti Ti Ti O Nb O O O O O O Nb Ti O Ti", "tags": "1000001001111010101000100000111111001100000110100011111111101111011010001222122122122221111112211121212112121222112111222112211122122121112212211111111111111111111111111", "positions_angstrom": [[7.711, 5.934, 16.663], [4.351, 6.326, 8.794], [2.448, 8.462, 7.945], [2.838, 4.144, 6.105], [7.627, 9.33, 5.247], [5.653, 1.527, 7.694], [4.891, 0.996, 9.016], [7.677, 0.293, 5.942], [6.146, 0.677, 6.375], [2.985, 5.446, 12.675], [9.122, 5.002, 11.926], [3.926, 6.201, 10.345], [4.464, 3.698, 11.254], [7.079, 5.138, 6.047], [7.779, 10.025, 11.282], [1.261, 4.443, 6.355], [2.102, 4.301, 10.38], [0.442, 7.311, 6.296], [5.171, 9.586, 10.569], [1.574, 8.473, 6.562], [0.241, 3.421, 5.554], [9.214, 2.897, 5.87], [7.67, 3.01, 11.135], [8.537, 1.519, 5.211], [8.112, 7.9, 5.877], [5.745, 7.101, 8.636], [7.882, 7.853, 7.498], [10.353, 6.924, 7.746], [10.14, 3.533, 10.088], [8.108, 7.24, 12.596], [0.06, 7.53, 9.244], [9.21, 10.069, 10.484], [7.882, 5.992, 11.571], [0.291, 6.132, 10.036], [7.291, 6.694, 8.487], [4.309, 4.074, 6.783], [3.61, 9.538, 14.496], [5.042, 8.782, 14.203], [3.362, 9.729, 8.293], [4.557, 2.524, 7.096], [8.149, 4.062, 5.486], [8.451, 0.153, 7.359], [8.473, 1.536, 8.228], [9.453, 8.618, 9.747], [4.011, 10.321, 9.677], [7.405, 5.312, 7.639], [1.441, 8.379, 9.224], [3.285, 7.091, 7.859], [7.002, 2.208, 8.298], [9.685, 7.836, 5.443], [6.198, 10.267, 11.663], [9.214, 3.454, 11.422], [7.883, 6.463, 9.988], [5.895, 9.504, 13.049], [9.738, 2.471, 12.591], [8.836, 7.346, 14.041], [1.623, 10.039, 11.773], [9.106, 0.934, 9.598], [8.027, 6.492, 15.174], [4.376, 4.826, 8.218], [3.364, 4.911, 11.175], [6.541, 5.185, 11.943], [8.98, 8.906, 14.454], [0.738, 4.614, 9.574], [0.984, 4.418, 7.974], [2.722, 0.007, 10.661], [1.81, 8.532, 12.408], [9.368, 2.627, 7.468], [5.94, 8.912, 15.542], [7.318, 6.586, 5.313], [1.026, 5.926, 5.717], [5.529, 4.662, 5.858], [0.821, 10.038, 19.428], [3.872, 6.45, 21.967], [6.36, 1.203, 23.726], [3.873, 9.949, 21.968], [6.02, 3.105, 19.648], [6.402, 6.45, 21.769], [1.155, 6.446, 21.79], [0.096, 1.273, 20.203], [6.359, 4.701, 23.723], [3.56, 1.196, 23.786], [0.522, 10.042, 17.452], [8.8, 8.197, 23.789], [1.114, 4.696, 23.746], [6.36, 8.206, 23.719], [9.129, 2.943, 21.974], [1.027, 9.039, 15.059], [4.236, 9.884, 19.438], [5.855, 3.452, 15.625], [4.388, 4.879, 15.982], [6.509, 9.962, 18.564], [8.824, 8.547, 17.072], [6.402, 9.956, 21.765], [2.411, 6.447, 23.369], [6.446, 6.572, 17.419], [2.117, 6.6, 19.646], [8.924, 3.978, 18.536], [10.247, 1.194, 22.269], [9.012, 2.056, 14.371], [7.652, 9.948, 23.354], [9.012, 5.934, 17.718], [1.156, 9.948, 21.788], [5.056, 4.039, 13.809], [4.977, 4.716, 20.204], [2.411, 2.945, 23.369], [5.055, 8.179, 20.128], [10.244, 4.694, 22.272], [7.682, 7.504, 19.664], [7.652, 6.447, 23.356], [2.411, 9.947, 23.37], [9.129, 9.945, 21.972], [4.291, 10.329, 17.509], [10.116, 4.318, 20.029], [6.404, 2.946, 21.766], [1.309, 3.036, 19.619], [2.63, 6.613, 15.135], [5.219, 1.149, 20.137], [7.652, 2.944, 23.355], [3.56, 8.197, 23.786], [4.991, 4.699, 22.25], [3.642, 1.782, 17.441], [5.837, 6.403, 19.328], [1.156, 2.941, 21.787], [3.875, 2.948, 21.97], [7.63, 0.174, 19.95], [6.301, 10.437, 16.607], [2.56, 1.089, 19.118], [4.99, 8.201, 22.248], [4.992, 1.199, 22.249], [2.465, 1.607, 15.82], [1.115, 8.198, 23.746], [8.798, 4.694, 23.787], [2.532, 8.836, 19.529], [10.245, 8.197, 22.271], [1.671, 4.353, 15.671], [7.822, 2.074, 19.247], [9.173, 9.744, 19.289], [1.116, 1.198, 23.746], [8.802, 1.193, 23.788], [7.252, 4.688, 19.355], [9.13, 6.446, 21.977], [3.558, 4.698, 23.784], [2.209, 4.705, 20.136], [4.922, 7.194, 13.868], [3.807, 6.3, 18.467], [0.156, 0.972, 15.147], [8.196, 0.586, 15.943], [0.04, 2.841, 17.902], [0.066, 10.25, 11.366], [5.834, 1.338, 11.93], [1.885, 0.578, 13.025], [1.349, 6.161, 17.876], [9.114, 7.763, 18.79], [2.093, 0.11, 14.71], [1.5, 7.586, 13.992], [0.891, 2.874, 16.202], [5.232, 2.968, 17.822], [6.065, 3.268, 12.183], [10.396, 6.817, 13.959], [2.482, 3.455, 17.809], [7.452, 4.294, 16.567], [9.787, 3.408, 15.441], [0.164, 7.919, 19.914], [5.314, 1.522, 15.845], [9.75, 9.788, 16.025], [4.028, 5.668, 14.202], [7.147, 2.801, 14.042], [2.685, 5.333, 16.959]]}, "structure_after_r2SCAN": {"cell_angstrom": [10.5, 10.5, 29.0], "elements": "Si Si Si O O Si O Si O O O O O Si O Si O Si O O O Si O O Si O O O O O Si Si Si O Si Si O Si O O O O Si O Si O O O O O Si Si O O O Si Si O O O Si O O Si O O O O O O O O Hf O O O Hf O O O O O O O O O O O Hf Hf O O O O Hf O Hf Hf Hf Hf Hf O O O O Hf O Hf O Hf Hf O O O O Hf O O Hf O Hf Hf Hf O O Hf Hf O Hf Hf O O O O Hf O O O O O O O O O O O O O O O O O O Ti Ti Ti Ti O Nb O O O O O O Nb Ti O Ti", "tags": "1000001001111010101000100000111111001100000110100011111111101111011010001222122122122221111112211121212112121222112111222112211122122121112212211111111111111111111111111", "positions_angstrom": [[7.89, 6.099, 16.511], [4.351, 6.326, 8.794], [2.448, 8.462, 7.945], [2.838, 4.144, 6.105], [7.627, 9.33, 5.247], [5.653, 1.527, 7.694], [4.902, 1.007, 9.015], [7.677, 0.293, 5.942], [6.146, 0.677, 6.375], [2.97, 5.512, 12.655], [9.122, 4.986, 11.909], [3.892, 6.231, 10.334], [4.457, 3.758, 11.213], [7.079, 5.138, 6.047], [7.779, 10.078, 11.21], [1.261, 4.443, 6.355], [2.063, 4.307, 10.406], [0.442, 7.311, 6.296], [5.144, 9.621, 10.587], [1.574, 8.473, 6.562], [0.241, 3.421, 5.554], [9.214, 2.897, 5.87], [7.629, 3.086, 11.013], [8.537, 1.519, 5.211], [8.112, 7.9, 5.877], [5.745, 7.101, 8.636], [7.882, 7.853, 7.498], [10.353, 6.924, 7.746], [10.099, 3.567, 10.0], [8.226, 7.312, 12.467], [0.06, 7.541, 9.237], [9.232, 10.091, 10.463], [7.916, 6.015, 11.537], [0.293, 6.152, 10.035], [7.291, 6.694, 8.487], [4.309, 4.074, 6.783], [3.698, 9.594, 14.412], [5.126, 8.821, 14.137], [3.362, 9.729, 8.293], [4.557, 2.524, 7.096], [8.149, 4.062, 5.486], [8.451, 0.153, 7.359], [8.473, 1.536, 8.228], [9.459, 8.639, 9.731], [4.006, 10.345, 9.66], [7.405, 5.312, 7.639], [1.442, 8.386, 9.219], [3.285, 7.091, 7.859], [7.002, 2.208, 8.298], [9.685, 7.836, 5.443], [6.216, 10.324, 11.624], [9.18, 3.468, 11.321], [7.922, 6.457, 9.956], [6.002, 9.57, 13.026], [9.727, 2.423, 12.421], [8.983, 7.465, 13.884], [1.652, 10.102, 11.717], [9.158, 0.957, 9.578], [8.171, 6.639, 15.021], [4.376, 4.826, 8.218], [3.329, 4.946, 11.165], [6.552, 5.259, 11.932], [9.12, 9.033, 14.271], [0.727, 4.637, 9.559], [0.984, 4.418, 7.974], [2.703, 0.106, 10.589], [1.934, 8.6, 12.317], [9.368, 2.627, 7.468], [6.004, 8.963, 15.486], [7.318, 6.586, 5.313], [1.026, 5.926, 5.717], [5.529, 4.662, 5.858], [1.003, 10.271, 19.207], [4.072, 6.687, 21.753], [6.559, 1.44, 23.512], [4.072, 10.186, 21.755], [6.217, 3.327, 19.44], [6.601, 6.687, 21.555], [1.354, 6.683, 21.576], [0.273, 1.513, 19.984], [6.558, 4.938, 23.51], [3.76, 1.433, 23.573], [0.702, 10.186, 17.234], [8.999, 8.434, 23.576], [1.314, 4.933, 23.532], [6.559, 8.443, 23.505], [9.328, 3.18, 21.761], [1.122, 9.139, 14.911], [4.394, 10.105, 19.276], [6.016, 3.613, 15.516], [4.614, 5.096, 15.894], [6.712, 10.207, 18.37], [8.923, 8.744, 16.895], [6.601, 10.194, 21.551], [2.611, 6.684, 23.156], [6.623, 6.739, 17.256], [2.269, 6.829, 19.482], [9.117, 4.176, 18.358], [10.446, 1.431, 22.056], [9.102, 2.192, 14.251], [7.852, 10.185, 23.14], [9.199, 6.147, 17.542], [1.356, 10.185, 21.575], [5.049, 4.069, 13.752], [5.166, 4.935, 19.988], [2.61, 3.182, 23.156], [5.243, 8.407, 19.92], [10.443, 4.931, 22.058], [7.869, 7.748, 19.472], [7.852, 6.684, 23.143], [2.61, 10.184, 23.156], [9.328, 10.182, 21.759], [4.444, 10.514, 17.352], [10.324, 4.554, 19.83], [6.603, 3.183, 21.553], [1.516, 3.284, 19.415], [2.777, 6.777, 15.118], [5.388, 1.396, 19.934], [7.851, 3.181, 23.142], [3.759, 8.434, 23.572], [5.19, 4.936, 22.036], [3.802, 1.974, 17.256], [6.042, 6.622, 19.155], [1.356, 3.178, 21.574], [4.074, 3.185, 21.757], [7.849, 0.406, 19.736], [6.41, 10.569, 16.419], [2.721, 1.281, 18.934], [5.189, 8.438, 22.034], [5.191, 1.436, 22.036], [2.574, 1.727, 15.691], [1.315, 8.435, 23.533], [8.998, 4.931, 23.574], [2.702, 9.044, 19.352], [10.444, 8.434, 22.058], [1.992, 4.463, 15.45], [8.029, 2.308, 19.046], [9.372, 9.974, 19.067], [1.315, 1.436, 23.533], [9.001, 1.43, 23.574], [7.455, 4.913, 19.186], [9.329, 6.683, 21.764], [3.758, 4.935, 23.571], [2.418, 4.938, 19.97], [4.98, 7.254, 13.733], [3.963, 6.519, 18.281], [0.248, 1.106, 14.99], [8.291, 0.731, 15.736], [0.248, 3.101, 17.671], [0.076, 10.247, 11.374], [5.853, 1.393, 11.907], [1.95, 0.652, 12.954], [1.506, 6.334, 17.726], [9.3, 7.978, 18.59], [2.216, 0.195, 14.629], [1.639, 7.665, 13.889], [1.056, 3.088, 15.945], [5.436, 3.144, 17.622], [6.067, 3.334, 12.125], [10.533, 6.91, 13.821], [2.734, 3.674, 17.677], [7.661, 4.452, 16.43], [9.978, 3.614, 15.162], [0.336, 8.158, 19.74], [5.435, 1.677, 15.675], [9.882, 9.941, 15.823], [4.089, 5.736, 14.132], [7.252, 2.978, 13.922], [2.914, 5.568, 16.864]]}, "run_times": ["melt and quench of 2 cells with the learned potential PET-MAD, 64 runs (169 atoms): 2,472 to 5,498 s each on 4 vCPUs (AMD EPYC, Intel Xeon).", "r²SCAN relaxation, 127 runs (169 atoms): 113 to 826 s each on 16 vCPUs (AMD EPYC, Intel Xeon).", "HSE06 single point, 4 runs (169 atoms): 507 to 950 s each on 16 vCPUs (AMD EPYC, Intel Xeon)."]}